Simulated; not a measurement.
{"formula": "Sm2Fe2O3Se2", "space_group": "I4/mmm", "property": "band gap and magnetic moments under pressure", "method": {"name": "r²SCAN, from cells of slightly less and more volume with the shape and atoms relaxed, at 0 K", "program": "our DFT code", "known_error": "In our tests of r²SCAN on nine mostly stiff crystals without moments, the gap's dE/d ln V was on average 1.0 eV from the measured one and its dE/dP 7 meV per GPa, though a soft crystal's error per GPa can be many times that, and those tests say nothing of a magnet's slopes; none of those tests used our PAW files with 4f in the core."}, "notes": ["With 4f held in the core, the band edges are those of the other electrons, and the real crystal may have a 4f level between them.", "The remaining notes are on the crystal's structure and ground state.", "Sm is calculated as trivalent, with its 4f electrons held in the core, so their moment and levels are left out. Its PAW file is pslibrary's, regenerated with an added f projector that was set by agreement with VASP.", "Sm's empty 4f level may really lie below the conduction band, and narrow the gap.", "r²SCAN can choose the wrong magnetic order, or give one to a crystal that really has none.", "r²SCAN puts the magnetic metals Cr, Fe and Co too low in energy beside many of their compounds, so this crystal's energy above the hull may be too high."], "caution": "Some of these results are doubtful; see the notes after them.", "structure": {"cell": {"a": 3.985, "c": 18.636}, "sites": [["Sm", "4e", 0, 0, 0.1881], ["Fe", "4c", 0, 0.5, 0], ["O", "2a", 0, 0, 0], ["O", "4d", 0, 0.5, 0.25], ["Se", "4e", 0, 0, 0.4014]], "relaxed_in": "r²SCAN", "starting_structure": "a calculated one from the Materials Project"}, "values": {"gap_slope_with_pressure_meV_per_GPa": -3.6, "gap_slope_with_log_volume_eV": 0.3, "least_direct_gap_slope_with_log_volume_eV": 0.25, "log_moment_slope_with_log_volume": 0.12, "hydrostatic_bulk_modulus_GPa": 84.1}, "ground_state": {"method": "r²SCAN", "program": "our DFT code", "energy_above_hull_meV_per_atom": 57, "band_gap_eV": 0.56, "magnetic_order_without_4f_moments": "antiferromagnetic"}, "notes_on_the_results": {"notes": ["With 2% less and more volume (steps of 0.02 in ln V), and the shape and atoms relaxed, in the same magnetic order, the pressure changes by +1.74 and −1.62 GPa, which is a bulk modulus of 84.1 GPa. Each 1% of volume changes a by 0.16% and c by 0.68%.", "The r²SCAN gap changes by −7 meV when squeezed and by +5 meV when stretched, so dE/d ln V is 0.30 eV and dE/dP is −3.6 meV per GPa.", "The least direct gap changes by −5 meV when squeezed and by +5 meV when stretched, so its dE/d ln V is 0.25 eV and its dE/dP is −3.0 meV per GPa.", "The integral of the spin density's size, which is 0.82 μB per atom, changes by −0.25% when squeezed and by +0.24% when stretched, so d ln m/d ln V is 0.12.", "A slope of under 1 eV in the volume is within the method's error, so even its sign is unsure.", "The remaining notes are on the crystal's structure and ground state.", "Without a U, the gap in r²SCAN of a compound with moments on an open d shell can be several times too narrow."]}, "run_times": {"this_property": ["Our DFT code, r²SCAN relaxation in a fixed cell, 7 runs (36 atoms, 75 k-points, spin-polarised): from 69 s (2 steps) to 3.9 min (3 steps) on 16 vCPUs, summing to 17 min.", "Our DFT code, r²SCAN single point with band energies, 3 runs (36 atoms, 75 k-points, spin-polarised): from 62 s (bands at 26 k-points) to 81 s (bands at 53 k-points) on 16 vCPUs (Intel Xeon), summing to 3.5 min.", "Together these used 5.4 vCPU-hours."]}}